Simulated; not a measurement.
{"formula": "Fe5Sb2", "space_group": "Ibam", "property": "magnetic ground state among collinear orders", "method": {"name": "r²SCAN", "program": "dft", "known_error": "On metals of V to Ni other than oxides and halides in our tests, it told rightly whether a magnet has a net moment or is an antiferromagnet in 82 of 96, made strong magnets' net moments 14% too large on average, and gave moments to 13 of 22 that have no magnetic order. Its competing phases and elements may have used any of our builds. Put on one zero, their energies agreed within 0.13 meV per atom in nine of ten, but about one magnetic run in fifty ended in another state."}, "notes": ["The moments are spins alone, and a site's is that within a sphere whose radius is about 0.4 of its atom's shortest bond.", "A label such as Fe1 counts that element's sites, in the structure's order.", "The values with spin–orbit coupling rest on a further run, with no atom moved and the spins started along c. All the others leave it out.", "Moments that are too large can reverse the polarisation's sign, as they do in iron.", "r²SCAN puts the magnetic metals Cr, Fe and Co too low in energy beside many of their compounds, so one that has been made can seem unstable, most of all where that element is among its competing phases.", "In our tests r²SCAN made most magnetic metals' net moments too large, a few by over half. A weak moment can be several times too large, and even a large one may not be real."], "caution": "Some of these results are doubtful; see the notes after them.", "structure": {"cell": {"a": 6.139, "b": 12.064, "c": 5.618}, "sites": [["Fe", "4a", 0, 0, 0.25], ["Fe", "8g", 0, 0.2372, 0.25], ["Fe", "8j", 0.2509, 0.3706, 0], ["Sb", "8j", 0.2102, 0.6109, 0]], "relaxed_in": "r²SCAN", "starting_structure": "a calculated one from the Open Quantum Materials Database"}, "values": {"magnetic_order": "ferromagnetic", "kind_of_order_is_decided_in_this_method": true, "net_moment_μB_per_formula_unit": 13.19, "magnetisation_T": 1.48, "site_moments_μB": {"Fe1": 2.63, "Fe2": 2.65, "Fe3": 2.81}, "spin_polarisation_at_fermi_level_percent": -33, "with_spin_orbit": {"sizes_of_spin_moments_μB": {"Fe": {"from": 2.62, "to": 2.81}}, "net_spin_moment_μB_per_formula_unit": 13.14}, "without_it_on_the_same_k_points": {"sizes_of_spin_moments_μB": {"Fe": {"from": 2.62, "to": 2.81}}, "net_spin_moment_μB_per_formula_unit": 13.14}, "list_of_orders": [{"order": "parallel spins", "energy_meV_per_magnetic_atom": 0}, {"order": "spins opposed in none of the Fe2–Fe3 pairs at 2.45 Å, none of the Fe1–Fe3 pairs at 2.60 Å and half of the Fe2–Fe3 pairs at 2.63 Å", "energy_meV_per_magnetic_atom": 24}, {"order": "spins opposed in none of the Fe2–Fe3 pairs at 2.45 Å, half of the Fe1–Fe3 pairs at 2.60 Å and none of the Fe2–Fe3 pairs at 2.63 Å", "energy_meV_per_magnetic_atom": 53}, {"order": "spins opposed in all of the Fe2–Fe3 pairs at 2.45 Å, none of the Fe1–Fe3 pairs at 2.60 Å and none of the Fe2–Fe3 pairs at 2.63 Å", "energy_meV_per_magnetic_atom": 196}]}, "ground_state": {"method": "r²SCAN", "program": "dft", "energy_above_hull_meV_per_atom": 86}, "notes_on_the_results": {"notes": ["By their coarse meshes of k-points, the list's energies can be several meV off.", "The polarisation is averaged over about 0.1 eV, and is negative since it favours the minority spin.", "This is the lowest state found from 21 collinear starts. The list's distances and energies, per Fe, are from rougher runs with fewer k-points, on the structure relaxed from parallel spins. With the two compared states relaxed and with the full k-points, the best other state lies 10.1 meV per Fe higher. The list leaves out further states, from +96 up.", "The best other state, which lay at +24 meV per Fe in the rougher runs, has relaxed into a structure that differs from the ground state's by a strain of up to 1.1% and shifts of up to 0.13 Å. A start with parallel spins that is relaxed from there reaches no clearly lower form."]}}